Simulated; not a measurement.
{"formula": "CaRhSi2", "space_group": "Cmcm", "property": "Bader charges", "method": {"name": "r²SCAN, with Bader's analysis of the density", "program": "our DFT code", "known_error": "In our tests on over 100 crystals, our DFT code's and VASP's mean charges of an element differed by 0.01 e in the median, and by about 0.3 e at most, in perchlorates, where our DFT code's match a calculation with all the electrons."}, "notes": ["Sites are numbered by element in the order of the structure's list, and are given only where an element's atoms differ by 0.05 e or more.", "A Bader charge is not an oxidation state: in a salt it's usually smaller, and in an alloy it also counts how the atoms share the space.", "Our own script averages the atoms' charges, and gives any maximum of the density on a bond between two like atoms of a non-metal or metalloid to those atoms.", "Electrons between the atoms, as in an electride, count as an atom's unless the density has a maximum there."], "caution": "The crystal's structure or ground state is in some doubt; see the notes after the results.", "structure": {"cell": {"a": 4.296, "b": 17.222, "c": 3.925}, "sites": [["Ca", "4c", 0, 0.1044, 0.25], ["Rh", "4c", 0, 0.3226, 0.25], ["Si", "4c", 0, 0.4604, 0.25], ["Si", "4c", 0, 0.7537, 0.25]], "relaxed_in": "r²SCAN", "starting_structure": "a calculated one from the Open Quantum Materials Database"}, "values": {"mean_charges_e": {"Ca": 1.4, "Rh": -1.53, "Si": 0.07}, "charges_of_unlike_sites_e": {"Si1": -0.52, "Si2": 0.65}, "mean_basin_volumes_Å3": {"Ca": 13.2, "Rh": 22.6, "Si": 18.4}}, "ground_state": {"method": "r²SCAN", "program": "our DFT code", "energy_above_hull_meV_per_atom": 38, "magnetic_order": "none"}, "notes_on_the_results": {"notes": ["The remaining notes are on the crystal's structure and ground state.", "The crystal lies 38 meV per atom above another structure of this formula, one from Alexandria in space group P2_1/m."]}, "run_times": {"this_property": ["Our DFT code, r²SCAN single point with Bader charges (8 atoms, 576 k-points): 21 s on 4 vCPUs (AMD EPYC)."]}}